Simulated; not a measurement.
{"formula": "Zr4CuAl", "space_group": "I422", "property": "Bader charges", "method": {"name": "r²SCAN, with Bader's analysis of an all-electron density by linearised augmented plane waves (LAPW), on the structure that was relaxed by PAW", "program": "The DFT code, after a first analysis in the DFT code", "known_error": "LAPW is used since a first analysis by PAW showed a very flat density between the atoms. There a small change of the density can create, remove or multiply the electrons outside the atoms, and the DFT code warns that even a small error or strain can change an atom's charge by over 1 e. We give no figure for LAPW's own error, and these values are for one functional, one volume and one k-mesh, and for its default basis. A larger basis can still change or remove a faint maximum."}, "notes": ["A Bader charge is not an oxidation state: in a salt it's usually smaller, and in an alloy it also counts how the atoms share the space.", "Our own script averages the atoms' charges, and gives any maximum of the density on a bond between two like atoms of a non-metal or metalloid to those atoms.", "Electrons between the atoms, as in an electride, count as an atom's unless the density has a maximum there."], "structure": {"cell": {"a": 7.006, "c": 4.872}, "sites": [["Zr", "8j", 0.347, 0.847, 0.25], ["Cu", "2a", 0, 0, 0], ["Al", "2b", 0, 0, 0.5]], "relaxed_in": "r²SCAN", "starting_structure": "a calculated one from the Alexandria database"}, "values": {"mean_charges_e": {"Zr": 0.64, "Cu": -1.83, "Al": -0.61}, "mean_basin_volumes_Å3": {"Zr": 19.7, "Cu": 21.6, "Al": 18.6}, "electrons_outside_the_atoms_per_formula_unit": 0.14}, "ground_state": {"method": "r²SCAN", "program": "dft", "energy_above_hull_meV_per_atom": 28, "magnetic_order": "none"}, "notes_on_the_results": {"notes": ["The density has maxima away from the nuclei, whose 0.14 electrons per formula unit belong to no atom.", "Those maxima are faint: on the way to a nearby nucleus the density falls by at most 0.19%. The charges of a formula unit's atoms add up to the electrons outside the atoms, and so depend on them too.", "No other run in this record confirms LAPW's figures."]}, "run_times": {"this_property": ["r²SCAN single point with Bader charges (6 atoms, 720 k-points): 27 s on 4 vCPUs (AMD EPYC).", "r²SCAN all-electron LAPW single point with Bader charges (6 atoms, 720 k-points): 2.3 min on 4 vCPUs (Intel Xeon).", "Together these used 11 vCPU-minutes."]}}